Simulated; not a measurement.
{"formula": "LaYNiPd", "space_group": "Amm2", "property": "orbital make-up of the electronic states", "method": {"name": "r²SCAN, with Löwdin's projections of the states", "program": "our DFT code", "known_error": "In our tests on 61 crystals, our DFT code and VASP agreed within 0.05 eV on a centre and 1 point on a share nine times in ten, but another choice of orbitals often changes a share by 10 to 60% of itself, and typically moves a centre by 0.1 eV, or by 0.3 for an early metal's d and 0.7 for a metal's p."}, "notes": ["Our DFT code projects the states on free atoms' orbitals, made orthogonal by Löwdin's method, and our own script averages over energy, so counts and shares are approximate.", "A shell's centre is the mean energy of the middle 80% of its filled states, over all its element's atoms, and its marks are the means around their 10% and 90% points. Its count includes its share of the bonds, so a formally empty shell has one too.", "Energies are from the Fermi level, and states are counted down to −12 eV, or −17 for La 5d and Y 4d. A shell may have gaps between its marks, so its centre is a mean and needn't be a level. Weight in a distant band can pull a mark far out, and the centre too.", "Densities of states are of both spins, and are converged to about 5%, except beside narrow peaks and in dips. Those at the Fermi level are averaged over about 0.1 eV, so beside a steep edge they take in its tail.", "The rest of the states lies in shells that aren't named, such as most elements' outer s, or in no orbital, as between the atoms. Most metals' empty p shells aren't projected on, so their neighbours' counts and shares take in part of that weight.", "The d shells of La and Y are wide enough to take in part of the neighbours' states, so their weight in the filled states and at the Fermi level can be too high.", "The f shell of La is empty in the free atom, so its count is mixed in from other states, and its weight in the filled states and at the Fermi level depends much on the projection."], "values": {"filled_shells": {"La 5d": {"electrons_per_atom": 2.3, "centre_eV": -2.13, "lower_mark_eV": -4.1, "upper_mark_eV": -0.3}, "La 4f": {"electrons_per_atom": 0.2, "centre_eV": -1.83, "lower_mark_eV": -3.8, "upper_mark_eV": -0.3}, "Y 4d": {"electrons_per_atom": 1.9, "centre_eV": -1.98, "lower_mark_eV": -4.1, "upper_mark_eV": -0.3}, "Ni 3d": {"electrons_per_atom": 8.9, "centre_eV": -1.61, "lower_mark_eV": -2.3, "upper_mark_eV": -1.1}, "Pd 4d": {"electrons_per_atom": 9.2, "centre_eV": -3.62, "lower_mark_eV": -4.1, "upper_mark_eV": -2.5}}, "states_at_the_fermi_level_per_eV_per_atom": 0.66, "mean_states_per_eV_per_atom_in_ranges_from_the_fermi_level": {"−1.5 to 0 eV": 1.02, "−0.3 to 0 eV": 0.68, "0 to 0.3 eV": 0.69, "0 to 1.5 eV": 0.87}, "shares_at_the_fermi_level_percent": {"La 5d": 29, "Y 4d": 29, "Ni 3d": 12, "Pd 4d": 3, "La 4f": 3, "the rest": 24}, "states_at_the_fermi_level_per_eV_per_atom_of_its_element": {"La 5d": 0.76, "La 4f": 0.083, "Y 4d": 0.76, "Ni 3d": 0.31, "Pd 4d": 0.087}}, "structure": {"cell": {"a": 4.566, "b": 3.838, "c": 10.358}, "sites": [["La", "2a", 0, 0, 0], ["Y", "2b", 0.5, 0, 0.277], ["Ni", "2a", 0, 0, 0.7257], ["Pd", "2b", 0.5, 0, 0.5662]], "relaxed_in": "r²SCAN", "starting_structure": "a calculated one from the Alexandria database"}, "ground_state": {"method": "r²SCAN", "program": "our DFT code", "energy_above_hull_meV_per_atom": 41, "magnetic_order": "none"}, "notes_on_the_results": {"notes": ["Within 1.5 eV of the Fermi level the density of states, per eV and atom and averaged over about 0.1 eV, is highest (3.96) at the lower end of that range. Within 1.5 eV of the Fermi level it is lowest (0.18) at −0.90 eV."]}, "run_times": {"this_property": ["Our DFT code, r²SCAN single point with density of states (4 atoms, 800 k-points, 4,860-point k-mesh for the density of states): 27 s on 16 vCPUs (AMD EPYC)."]}}